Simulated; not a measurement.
{"formula": "Ag2CuMgF6", "space_group": "P2_1/c", "property": "relaxed structure and formation energy", "method": {"name": "r²SCAN", "program": "dft", "known_error": "On oxides and halides in our tests, it missed measured formation enthalpies by 0.07 eV per atom and volumes by 1% on average. Its competing phases and elements may have used any of our builds. Put on one zero, their energies agreed within 0.13 meV per atom in nine of ten, but about one magnetic run in fifty ended in another state."}, "notes": ["A learned potential took the relaxation's first steps, and DFT finished it. No distortion of lower symmetry was looked for, except any that an order of spins or orbitals brings, so the crystal may be unstable against one.", "The hull is built from a list of measured and predicted phases of these elements, in the same method. Most of those were relaxed by a learned potential and then loosely by DFT, which in a few left the potential's cell as it was.", "In our tests the cohesive energies of 22 transition metals missed by 0.4 eV per atom on average, and a compound carries its elements' errors in proportion.", "A label such as F1 counts that element's sites, in the structure's order.", "The formation energy is relative to fcc Ag, fcc Cu, hcp Mg and F₂ molecules.", "Our list of phases has no other structure of this formula, so none was compared.", "r²SCAN can choose the wrong magnetic order, or give one to a crystal that really has none."], "caution": "Some of these results are doubtful; see the notes after them.", "structure": {"cell": {"a": 5.639, "b": 5.658, "c": 9.414, "beta": 126.23}, "sites": [["Ag", "4e", 0.2569, 0.0283, 0.7504], ["Cu", "2a", 0, 0, 0], ["Mg", "2d", 0.5, 0, 0.5], ["F", "4e", 0.1702, 0.011, 0.2428], ["F", "4e", 0.2635, 0.7103, 0.0386], ["F", "4e", 0.3282, 0.2238, 0.0366]], "relaxed_in": "r²SCAN", "before_relaxation": {"source": "a calculated one from the Alexandria database", "space_group": "P2_1/c", "cell": {"a": 5.713, "b": 5.75, "c": 9.617, "beta": 125.98}, "sites": [["Ag", "4e", 0.2568, 0.0302, 0.7502], ["Cu", "2a", 0, 0, 0], ["Mg", "2d", 0.5, 0, 0.5], ["F", "4e", 0.1712, 0.0134, 0.2442], ["F", "4e", 0.2576, 0.7052, 0.0384], ["F", "4e", 0.3327, 0.2187, 0.0361]]}}, "values": {"formation_energy_eV_per_atom": -2.156, "energy_above_hull_meV_per_atom": 20, "cohesive_energy_eV_per_atom": 3.82, "band_gap_eV": 1.14, "gap_is_direct": true, "least_direct_gap_eV": 1.14, "density_g_per_cm3": 5.72, "volume_Å3_per_atom": 12.11, "magnetic_order": "antiferromagnetic", "kind_of_order_is_decided_in_this_method": false, "net_moment_μB_per_formula_unit": 0.0, "dimensions_of_bonding": 3, "is_polar": false, "nearest_neighbours_Å": {"Cu–F": 1.89, "Mg–F": 1.97, "Ag–F": 2.43}, "neighbours": {"Ag": "8 F at 2.43 to 2.76 Å [1 more F at 3.08 Å]", "Cu": "6 F (2 at 1.89, 2 at 2.09 and 2 at 2.10 Å) [CuF₆ octahedron, uneven bonds]", "Mg": "6 F (4 at 1.97 and 2 at 2.00 Å) [MgF₆ octahedron]", "F1": "1 Cu at 1.89 Å, 1 Mg at 2.00 Å and 2 Ag at 2.46 and 2.65 Å", "F2": "1 Mg at 1.97 Å, 1 Cu at 2.09 Å and 3 Ag (1 at 2.43, 1 at 2.66 and 1 at 2.76 Å)", "F3": "1 Mg at 1.97 Å, 1 Cu at 2.10 Å and 3 Ag (1 at 2.45, 1 at 2.67 and 1 at 2.71 Å)"}, "shortest_distances_of_other_pairs_Å": {"Ag–Mg": 3.27, "Ag–Cu": 3.28, "Cu–Mg": 3.8, "Ag–Ag": 3.8}, "lowest_mixture_of_other_formulas": [{"formula": "AgCuF3", "space_group": "P-1", "share_of_atoms": 0.5, "formation_energy_eV_per_atom": -1.578, "structure_is_from": "the Materials Project"}, {"formula": "AgMgF3", "space_group": "R-3c", "share_of_atoms": 0.5, "formation_energy_eV_per_atom": -2.775, "structure_is_from": "the Materials Project"}], "energy_above_that_mixture_meV_per_atom": 20}, "notes_on_the_results": {"notes": ["The lowest orders that were compared lie within 1 meV per magnetic atom of each other, so in this method the crystal would order only below about 10 K, if at all, unless other pairs of spins couple more strongly.", "Through its 8 F, Ag shares faces with 1 Cu and 1 Mg, edges with 4 Ag, 2 Cu and 2 Mg, and corners with 6 Ag, 1 Cu and 1 Mg. Through its 6 F, Cu shares faces with 2 Ag, edges with 4 Ag, and corners with 2 Ag and 6 Mg. Through its 6 F, Mg shares faces with 2 Ag, edges with 4 Ag, and corners with 2 Ag and 6 Cu.", "The magnetic order is undecided, since the lowest states are too close to rank with confidence.", "The gap depends on the order: in r²SCAN and on the same k-points, another state, with a net moment of 1.0 μB per formula unit, has a gap that is 0.14 eV narrower.", "The band gap is direct, at the zone-boundary point k = (0, 0, 0.5). The valence bands are as high at Γ, to within 0.01 eV. Here k is in the reciprocal axes of the conventional cell.", "Without a U, the gap in r²SCAN of a compound with moments on an open d shell can be several times too narrow."]}, "run_times": {"relaxation_and_ground_state": ["The learned potential PET-MAD, first guess at the structure, which DFT may not use (20 atoms): 10 s on 4 vCPUs (AMD EPYC).", "r²SCAN single point, 6 runs (20 atoms): from 9 s (36 k-points, light settings) to 23 s (48 k-points, spin-polarised, light settings) on 4 vCPUs (AMD EPYC), summing to 1.8 min.", "r²SCAN single point, 9 runs (spin-polarised): from 7 s (20 atoms, 36 k-points, light settings) to 22 s (20 atoms, 150 k-points) on 16 vCPUs (AMD EPYC), summing to 2.4 min.", "r²SCAN relaxation (20 atoms, 72 k-points, spin-polarised, 8 steps): 21 s on 16 vCPUs (AMD EPYC).", "r²SCAN single point with band energies, 2 runs (20 atoms, 150 k-points, spin-polarised): 23 s (bands at 36 k-points) and 40 s (bands at 147 k-points) on 16 vCPUs (AMD EPYC).", "Together these used 69 vCPU-minutes."]}}